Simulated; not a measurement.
{"formula": "VMoPt2", "space_group": "P4/mmm", "property": "plasma frequency and Fermi velocity", "method": {"name": "r²SCAN", "program": "The DFT code and BoltzTraP2 26.3.1", "known_error": "In our tests on 28 metals, its plasma frequencies missed the measured ones by 13% in the median and were mostly too high, most of all in the magnets Fe and FeSn, at 1.7 and 2.6 times the measured."}, "notes": ["BoltzTraP2 interpolated the bands from 2028 irreducible k-points. The sums over the Fermi surface are at 300 K, without spin–orbit coupling. The plasma frequency is Drude's, unscreened. All electrons are taken to have one mean free path λ, which isn't calculated. Correlations that make electrons heavier are left out.", "These are the figures of the magnetic order that is given, and can change much with that order.", "The remaining notes are on the crystal's structure and ground state.", "r²SCAN can give a metal moments that are too large, or that the real one lacks, and can choose the wrong order."], "values": {"plasma_frequency_eV": 4.91, "rms_fermi_velocity_1e5_m_per_s": 4.4, "resistivity_times_mean_free_path_1e-16_ohm_m2": 10.6, "lowest_plasma_frequency_eV": 4.61, "highest_plasma_frequency_eV": 5.46, "resistivity_times_mean_free_path_along_best_axis_1e-16_ohm_m2": 9.71, "resistivity_times_mean_free_path_along_worst_axis_1e-16_ohm_m2": 11.1, "spin_polarisation_of_current_percent": -10}, "structure": {"cell": {"a": 3.819, "c": 4.033}, "sites": [["V", "1a", 0, 0, 0], ["Mo", "1c", 0.5, 0.5, 0], ["Pt", "2e", 0, 0.5, 0.5]], "relaxed_in": "r²SCAN", "starting_structure": "a calculated one from the Alexandria database"}, "ground_state": {"method": "r²SCAN", "program": "dft", "energy_above_hull_meV_per_atom": 58, "magnetic_order": "ferrimagnetic"}, "notes_on_the_results": {"notes": ["The plasma frequency is 4.61 eV in the ab plane and 5.46 along c, with a root mean square of 4.91.", "The resistivity times λ is 11.1 × 10⁻¹⁶ Ω m² in the ab plane and 9.71 along c, with a harmonic mean of 10.6.", "The mean plasma frequency is 3.29 eV for the majority spin and 3.64 eV for the minority spin, which add in squares. In these sums the two spins have 0.33 and 0.37 states per eV and atom, with root-mean-square velocities of 4.28 and 4.51 × 10⁵ m/s. With one relaxation time, the current's spin polarisation is 10%, in favour of the minority spin."]}, "run_times": {"this_property": ["r²SCAN single point with band energies (4 atoms, 3,456 k-points, bands at 128 k-points, spin-polarised): 29 s on 4 vCPUs (AMD EPYC).", "r²SCAN single point with band energies, 7 runs (4 atoms, 3,456 k-points, spin-polarised): from 12 s (bands at 765 k-points) to 18 s (bands at 1,014 k-points) on 16 vCPUs (AMD EPYC), summing to 1.7 min.", "BoltzTraP2, band interpolation and Boltzmann transport, 4 runs (4 atoms, 12 bands): from 11 s (128 irreducible k-points) to 42 s (2,028 irreducible k-points) on 4 vCPUs (AMD EPYC), summing to 87 s.", "Together these used 34 vCPU-minutes."]}}